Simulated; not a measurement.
{"formula": "CsPt2Se3", "space_group": "R-3m", "property": "lattice thermal conductivity", "of": {"temperature_K": 300}, "method": {"name": "the phonons' Boltzmann equation with three-phonon, four-phonon and isotope scattering, and wave-like tunnelling between branches, on forces from r²SCAN+rVV10", "program": "The DFT code, phono3py 4.13 and FourPhonon 1.3, with our own scripts for the force constants", "known_error": "In our test of r²SCAN near 300 K on 44 crystals that are bonded in three dimensions, it lay typically 13% above single crystals' measured values and 50% above polycrystals', and one in ten was off by a factor of 2."}, "notes": ["The crystal is taken as perfectly ordered, and any mixing of its elements on one kind of site, as in a solid solution, would usually lower the conductivity, and greatly if their masses differ widely.", "The conductivity is a mean over directions, for the perfect lattice as it is at 0 K, whether or not that survives to this temperature.", "The force constants were fitted to the forces in 90 randomly displaced supercells, with Born charges found by perturbation theory with r²SCAN.", "The strongest bonds set the cubic forces' share, which says little of a loosely held atom.", "The carriers' medians are weighted by the heat that each mode carries, and that of the free path needn't be the product of the other two. These medians follow whichever modes still carry the heat, so more scattering can raise them.", "The carriers' speed along a direction is only its part that way, and the figures that name no direction are of the mean.", "Branches are counted from the lowest at each wavevector.", "The phonons' mesh has 729 wavevectors, and a listed mode's share of the heat is that of all its equivalent wavevectors together. The modes nearest Γ also stand for the longer waves that the mesh misses, so their shares, and those of the lowest frequencies, depend on the mesh.", "Tunnelling between branches is in the conductivity, and is left out of the shares of the heat and of the medians.", "An element's sites are numbered in the order in which the structure lists them.", "Wavevectors q are in the reciprocal axes of the conventional cell.", "The values leave out spin–orbit coupling.", "The remaining notes are on the crystal's structure and ground state.", "The gap in r²SCAN+rVV10 is typically 20 to 30% too narrow, by our tests.", "With spin–orbit coupling a gap in r²SCAN+rVV10 is usually too narrow, so it needn't be nearer the real one than the gap without."], "structure": {"cell": {"a": 7.399, "c": 21.166}, "sites": [["Cs", "6c", 0, 0, 0.1995], ["Pt", "3a", 0, 0, 0], ["Pt", "9e", 0.5, 0, 0], ["Se", "18h", 0.1624, 0.8376, 0.6075]], "relaxed_in": "r²SCAN+rVV10", "starting_structure": "a calculated one from the Materials Project"}, "values": {"conductivity_W_per_m_K": 2.5, "conductivity_by_axis_W_per_m_K": {"a": 3.4, "b": 3.4, "c": 0.62}, "isotopically_pure_conductivity_W_per_m_K": 2.6, "conductivity_in_100_nm_grains_W_per_m_K": 1.8, "conductivity_by_axis_within_one_100_nm_grain_W_per_m_K": {"a": 2.5, "b": 2.5, "c": 0.39}, "frequency_below_which_heat_is_carried_in_100_nm_grains_cm-1": {"50%": 55, "90%": 148}, "percent_of_heat_by_the_lowest_three_branches_in_100_nm_grains": 43, "lattice_thermal_diffusivity_mm2_per_s": 1.8, "isochoric_heat_capacity_MJ_per_m3_K": 1.42, "heat_carriers": {"median_free_path_nm": 24, "median_speed_km_per_s": 1.4, "median_lifetime_ps": 16, "percent_of_heat_capacity_that_carries_half_the_heat": 2.1}, "heat_carriers_along_the_best_direction": {"median_speed_km_per_s": 1.1, "median_lifetime_ps": 16, "percent_of_heat_capacity_that_carries_half_the_heat": 1.6}, "heat_carriers_along_the_worst_direction": {"median_speed_km_per_s": 0.9, "median_lifetime_ps": 38, "percent_of_heat_capacity_that_carries_half_the_heat": 0.21}, "frequency_below_which_heat_is_carried_cm-1": {"50%": 35, "90%": 141}, "percent_of_heat_by_frequency_cm-1": {"0 to 20": 27, "20 to 40": 29, "40 to 60": 9, "60 to 80": 6, "80 to 100": 7, "100 to 120": 3, "120 to 140": 8, "140 to 160": 4, "160 to 180": 1, "180 to 200": 3, "over 200": 2}, "percent_of_heat_by_branch": {"1": 10, "2": 27, "3": 20, "4": 1, "5": 1, "6": 2, "7 to 36": 40}, "modes_that_carry_the_most_heat": [{"branch": 2, "at": "q = (1/9, 0, 0)", "equivalent_wavevectors": 6, "frequency_cm-1": 11, "speed_km_per_s": 1.9, "lifetime_ps": 260, "percent_of_heat": 6.9}, {"branch": 3, "at": "q = (1/9, 0, 0)", "equivalent_wavevectors": 6, "frequency_cm-1": 19, "speed_km_per_s": 3.2, "lifetime_ps": 70, "percent_of_heat": 5.5}, {"branch": 2, "at": "q = (0, 1/9, 1/3)", "equivalent_wavevectors": 6, "frequency_cm-1": 12, "speed_km_per_s": 1.6, "lifetime_ps": 140, "percent_of_heat": 2.4}, {"branch": 3, "at": "q = (1/9, 1/9, 1/3)", "equivalent_wavevectors": 12, "frequency_cm-1": 33, "speed_km_per_s": 2.7, "lifetime_ps": 26, "percent_of_heat": 2.0}, {"branch": 3, "at": "q = (1/9, 0, 1/3)", "equivalent_wavevectors": 6, "frequency_cm-1": 20, "speed_km_per_s": 2.8, "lifetime_ps": 33, "percent_of_heat": 1.8}, {"branch": 2, "at": "q = (1/9, 1/9, 1/3)", "equivalent_wavevectors": 12, "frequency_cm-1": 20, "speed_km_per_s": 1.9, "lifetime_ps": 38, "percent_of_heat": 1.4}, {"branch": 3, "at": "q = (1/9, 1/9, 0)", "equivalent_wavevectors": 6, "frequency_cm-1": 32, "speed_km_per_s": 2.8, "lifetime_ps": 30, "percent_of_heat": 1.3}, {"branch": 3, "at": "q = (0, 1/9, 1/3)", "equivalent_wavevectors": 6, "frequency_cm-1": 21, "speed_km_per_s": 3.0, "lifetime_ps": 22, "percent_of_heat": 1.3}], "heat_capacity_weighted_anharmonic_linewidth_percent_of_frequency": 0.83, "cubic_forces_at_classical_thermal_displacements_percent_of_harmonic": 17, "four_phonon_percent_of_heat_carrying_phonons_scattering": 11, "tunnelling_percent_of_conductivity": 4}, "ground_state": {"method": "r²SCAN+rVV10", "program": "dft", "energy_above_hull_meV_per_atom": 0, "magnetic_order": "none"}, "notes_on_the_results": {"notes": ["The conductivity would be 14% higher without four-phonon scattering, and 1% lower in the relaxation-time approximation.", "Our own correction for the longest sound waves, which phono3py's mesh samples poorly, gives 10% of the conductivity.", "The grains' walls are taken to scatter every phonon. The conductivity in grains includes 0.10 W/(m K) of tunnelling, which was calculated again with the walls' scattering added to the modes' widths. The values by axis within one grain include tunnelling.", "Tunnelling isn't calculated again for the mean values without four-phonon scattering and with one isotope of each element, but is held at 0.10 W/(m K).", "By the fitted force constants, the lowest optical mode at Γ is 40 cm⁻¹, moving the atoms mostly perpendicular to c, with 70% of its kinetic energy on Cs, 19% on Pt (16% on Pt2) and 10% on Se; and the lowest mode of the waves that double the cell, at q = (0, 0, 3/2), is 18 cm⁻¹, moving the atoms mostly perpendicular to c, with 61% of its kinetic energy on Pt (45% on Pt2 and 16% on Pt1) and 38% on Se. Under 40 cm⁻¹ the fit can be off by tens of cm⁻¹, and can hide a weak instability. A mode can be low because its atoms are heavy, so these shares needn't show which atom is held most loosely.", "A separate calculation of its harmonic spectrum, by frozen waves, found no imaginary mode at its own wavevectors."]}, "run_times": {"this_property": ["Drawing of randomly displaced supercells: 1 s on 4 vCPUs (AMD EPYC).", "r²SCAN+rVV10 single point, 94 runs: from 8 s (36 atoms, 2×2×2 k-mesh) to 37 s (60 atoms, 2×2×2 k-mesh) on 16 vCPUs (AMD EPYC), summing to 30 min.", "r²SCAN DFPT permittivity and Born charges with their ground state (12 atoms, 108 k-points, further k-points of its own for the field's response): 61 s on 16 vCPUs (AMD EPYC).", "phono3py and FourPhonon, phonon Boltzmann transport with three-phonon scattering and randomly sampled four-phonon processes, after a fit of force constants to given forces (12 atoms, 729 three-phonon q-points): 4.3 min on 16 vCPUs (AMD EPYC).", "Together these used 9.5 vCPU-hours."]}}